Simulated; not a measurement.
{"formula": "Mn3Ni2RhAs3", "space_group": "Amm2", "property": "orbital make-up of the electronic states", "method": {"name": "r²SCAN, with Löwdin's projections of the states", "program": "our DFT code", "known_error": "In our tests on 61 crystals, our DFT code and VASP agreed within 0.05 eV on a centre and 1 point on a share nine times in ten, but another choice of orbitals often changes a share by 10 to 60% of itself, and typically moves a centre by 0.1 eV, or by 0.3 for an early metal's d and 0.7 for a metal's p."}, "notes": ["Our DFT code projects the states on free atoms' orbitals, made orthogonal by Löwdin's method, and our own script averages over energy, so counts and shares are approximate.", "A shell's centre is the mean energy of the middle 80% of its filled states, over all its element's atoms, and its marks are the means around their 10% and 90% points. Its count includes its share of the bonds, so a formally empty shell has one too.", "Energies are from the Fermi level, and states are counted down to −12 eV, or −17 for As 4s and As 4p. A shell may have gaps between its marks, so its centre is a mean and needn't be a level. Weight in a distant band can pull a mark far out, and the centre too.", "Densities of states are of both spins, and are converged to about 5%, except beside narrow peaks and in dips. Those at the Fermi level are averaged over about 0.1 eV, so beside a steep edge they take in its tail.", "The rest of the states lies in shells that aren't named, such as most elements' outer s, or in no orbital, as between the atoms. Most metals' empty p shells aren't projected on, so their neighbours' counts and shares take in part of that weight.", "The remaining notes are on the crystal's structure and ground state.", "r²SCAN can give a metal moments that are too large, or that the real one lacks, and can choose the wrong order.", "r²SCAN's large moments on Mn made several metals' volumes over 5% too large in our tests."], "caution": "The crystal's structure or ground state is in some doubt; see the notes after the results.", "values": {"filled_shells": {"Mn 3d": {"electrons_per_atom": 5.5, "centre_eV": -3.39, "lower_mark_eV": -5.2, "upper_mark_eV": -1.4}, "Ni 3d": {"electrons_per_atom": 8.9, "centre_eV": -2.27, "lower_mark_eV": -4.2, "upper_mark_eV": -1.0}, "Rh 4d": {"electrons_per_atom": 8.4, "centre_eV": -3.18, "lower_mark_eV": -5.7, "upper_mark_eV": -1.2}, "As 4s": {"electrons_per_atom": 1.6, "centre_eV": -12.67, "lower_mark_eV": -13.6, "upper_mark_eV": -7.8}, "As 4p": {"electrons_per_atom": 4.0, "centre_eV": -5.02, "lower_mark_eV": -7.1, "upper_mark_eV": -1.5}}, "states_at_the_fermi_level_per_eV_per_atom": 0.38, "mean_states_per_eV_per_atom_in_ranges_from_the_fermi_level": {"−1.5 to 0 eV": 0.55, "−0.3 to 0 eV": 0.35, "0 to 0.3 eV": 0.46, "0 to 1.5 eV": 0.56}, "shares_at_the_fermi_level_percent": {"Mn 3d": 27, "Ni 3d": 25, "As 4p": 22, "Rh 4d": 15, "As 4s": 3, "the rest": 8}, "states_at_the_fermi_level_per_eV_per_atom_of_its_element": {"Mn 3d": 0.31, "Ni 3d": 0.42, "Rh 4d": 0.52, "As 4s": 0.032, "As 4p": 0.25}}, "structure": {"cell": {"a": 3.728, "b": 10.681, "c": 6.378}, "sites": [["Mn", "2a", 0, 0, 0], ["Mn", "4d", 0, 0.2022, 0.3719], ["Ni", "4e", 0.5, 0.1256, 0.7099], ["Rh", "2b", 0.5, 0, 0.3348], ["As", "2a", 0, 0, 0.601], ["As", "4e", 0.5, 0.1693, 0.0709]], "relaxed_in": "r²SCAN", "starting_structure": "a calculated one, made by putting other elements into a structure from the Materials Project or the Crystallography Open Database and relaxing it with the learned potential PET-OMat"}, "ground_state": {"method": "r²SCAN", "program": "our DFT code", "energy_above_hull_meV_per_atom": 14, "magnetic_order": "antiferromagnetic"}, "notes_on_the_results": {"notes": ["Within 1.5 eV of the Fermi level the density of states, per eV and atom and averaged over about 0.1 eV, is highest (0.83) at the upper end of that range. Within 1.5 eV of the Fermi level it is lowest (0.33) at −0.15 eV.", "The remaining notes are on the crystal's structure and ground state.", "Against the structure on which the magnetic orders were first compared, the lowest one's relaxation strains the crystal by up to 1.1% and shifts atoms by up to 0.05 Å."]}, "run_times": {"this_property": ["Our DFT code, r²SCAN single point with density of states (18 atoms, 245 k-points, 1,296-point k-mesh for the density of states, spin-polarised): 2.6 min on 16 vCPUs (AMD EPYC)."]}}